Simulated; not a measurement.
{"formula": "AuIn5S8", "space_group": "F-43m", "property": "band gap under pressure", "method": {"name": "r²SCAN, from cells of slightly less and more volume with the shape and atoms relaxed, at 0 K", "program": "dft", "known_error": "In our tests of r²SCAN on nine mostly stiff crystals without moments, the gap's dE/d ln V was on average 1.0 eV from the measured one and its dE/dP 7 meV per GPa, though a soft crystal's error per GPa can be many times that."}, "notes": ["The remaining notes are on the crystal's structure and ground state.", "The ground state's two gaps alone don't show whether spin–orbit coupling has inverted the bands."], "caution": "Some of these results are doubtful; see the notes after them.", "values": {"gap_slope_with_pressure_meV_per_GPa": 56.3, "gap_slope_with_log_volume_eV": -4.3, "least_direct_gap_slope_with_log_volume_eV": -4.85, "hydrostatic_bulk_modulus_GPa": 76.5}, "structure": {"cell": {"a": 10.857}, "sites": [["Au", "4a", 0, 0, 0], ["In", "4c", 0.25, 0.25, 0.25], ["In", "16e", 0.6305, 0.6305, 0.6305], ["S", "16e", 0.3838, 0.3838, 0.3838], ["S", "16e", 0.8684, 0.8684, 0.8684]], "relaxed_in": "r²SCAN", "starting_structure": "a calculated one from the Alexandria database"}, "ground_state": {"method": "r²SCAN", "program": "dft", "energy_above_hull_meV_per_atom": 22, "band_gap_eV": 0.15, "band_gap_with_spin_orbit_eV": 0.09, "magnetic_order": "none"}, "notes_on_the_results": {"notes": ["With 1% less and more volume (steps of 0.01 in ln V), and the shape and atoms relaxed, the pressure changes by +0.78 and −0.74 GPa, which is a bulk modulus of 76.5 GPa.", "The r²SCAN gap changes by +45 meV when squeezed and by −41 meV when stretched, so dE/d ln V is −4.30 eV and dE/dP is 56.3 meV per GPa.", "The least direct gap changes by +50 meV when squeezed and by −47 meV when stretched, so its dE/d ln V is −4.85 eV and its dE/dP is 63.4 meV per GPa.", "Spin–orbit coupling may invert the bands, and these values, which leave it out, could then be far off.", "The remaining notes are on the crystal's structure and ground state.", "In r²SCAN, a gap as narrow as this crystal's is often half the real one, or less."]}, "run_times": {"this_property": ["r²SCAN relaxation in a fixed cell, 3 runs (14 atoms, 5×5×5 k-mesh): from 6 s (1 step) to 12 s (4 steps) on 16 vCPUs (AMD EPYC), summing to 28 s.", "r²SCAN single point with band energies, 2 runs (14 atoms, 4×4×4 k-mesh, bands at 33 k-points): 18 to 20 s each on 4 vCPUs (AMD EPYC).", "Together these used 10 vCPU-minutes."]}}